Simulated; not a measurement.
{"formula": "LaY4Ag", "space_group": "P4/mmm", "property": "orbital make-up of the electronic states", "method": {"name": "r²SCAN, with Löwdin's projections of the states", "program": "our DFT code", "known_error": "In our tests on 61 crystals, our DFT code and VASP agreed within 0.05 eV on a centre and 1 point on a share nine times in ten, but another choice of orbitals often changes a share by 10 to 60% of itself, and typically moves a centre by 0.1 eV, or by 0.3 for an early metal's d and 0.7 for a metal's p."}, "notes": ["Our DFT code projects the states on free atoms' orbitals, made orthogonal by Löwdin's method, and our own script averages over energy, so counts and shares are approximate."], "caution": "The crystal's structure or ground state is in some doubt; see the notes after the results.", "structure": {"cell": {"a": 3.69, "c": 13.523}, "sites": [["La", "1a", 0, 0, 0], ["Y", "2g", 0, 0, 0.3674], ["Y", "2h", 0.5, 0.5, 0.1862], ["Ag", "1d", 0.5, 0.5, 0.5]], "relaxed_in": "r²SCAN", "starting_structure": "a calculated one from the Alexandria database"}, "values": {"filled_shells": null, "shares_at_the_fermi_level_percent": null}, "ground_state": {"method": "r²SCAN", "program": "our DFT code", "energy_above_hull_meV_per_atom": 33, "magnetic_order": "antiferromagnetic"}, "notes_on_the_results": {"notes": ["A run for this analysis departs from the ground state's: a moment differs by 0.60 μB. So one of the two isn't converged, or they are in different states. For that reason its figures, which follow, don't count as the crystal's values. Filled states per atom, of the shells that this analysis covers, with their centre, and in brackets their mean energies around the 10% and the 90% mark: La 5d, 2.5 electrons at −0.95 eV (−1.98 to −0.30); La 4f, 0.1 electrons at −0.55 eV (−1.24 to −0.14); Y 4d, 2.0 electrons at −1.00 eV (−3.00 to −0.22); Ag 4d, 9.7 electrons at −5.12 eV (−5.39 to −4.82). Energies are from the Fermi level, and states are counted down to −12 eV, or −17 for La 5d and Y 4d. A shell may have gaps between its marks, and a little weight in a distant band can pull either one far out. The d shells of La and Y are wide enough to take in part of their neighbours' states, so their counts can be too high. The f shell of La is empty in the free atom, so what is counted in it is mixed in from other states, and depends much on the projection.", "A run for this analysis departs from the ground state's: a moment differs by 0.60 μB. So one of the two isn't converged, or they are in different states. For that reason its figures, which follow, don't count as the crystal's values. States at the Fermi level, per eV and per atom of each element: La 5d 0.584, La 4f 0.077, Y 4d 0.863 and Ag 4d 0.055. So the states there are 12% La 5d, 2% La 4f, 69% Y 4d, 1% Ag 4d and 17% in other orbitals. The d shells of La and Y are wide enough to take in part of their neighbours' states, so their shares can be too high. All the states, of both spins, per eV and atom: 0.838 at the Fermi level. Below it they average 0.906 over 0.3 eV and 1.085 over 1.5 eV, and above it 0.857 and 1.166. Within 1.5 eV of the Fermi level, and averaged over about 0.1 eV, that density is highest (1.64) at −0.45 eV, and stays above half of that from −1.38 to +0.42 eV. It is lowest (0.67) at the lower end of that range.", "The remaining notes are on the crystal's structure and ground state.", "DFT often gives a metal weak moments that the real one lacks, so this one's may not be real."]}, "run_times": {"this_property": ["Our DFT code, r²SCAN single point with density of states, 4 runs (12 atoms, 972-point k-mesh for the density of states, spin-polarised): from 81 s (300 k-points) to 4.3 min (675 k-points) on 16 vCPUs (AMD EPYC), summing to 11 min."]}}